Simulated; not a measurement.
{"formula": "CeN", "space_group": "Fm-3m", "property": "phonon spectrum", "method": {"name": "harmonic phonons by finite displacements in r²SCAN", "program": "The DFT code for the forces and phonopy 4.13 for the interpolation, with our own scripts for the force constants and sums", "known_error": "In our tests on crystals that r²SCAN makes magnetic metals, the highest optical frequency at Γ, without any longitudinal shift, was typically 4% from the measured one and at worst 19% (12 crystals), but it gave a stable ferromagnet (hcp Co) a large imaginary mode in two programs."}, "notes": ["The force constants are from frozen waves at 8 distinct wavevectors, on a superlattice that is at least 14 Å across.", "The electrons are smeared by 0.15 eV, which weakens any anomaly that comes from the Fermi surface.", "The sums over the modes are given whether or not the crystal survives to each temperature, and leave out anharmonicity, thermal expansion, the electrons' part and the spins' part.", "The k-points can move a metal's low modes far: in our tests a denser mesh raised one by half in one metal, and made a large imaginary one real in another.", "The spectrum is that of this magnetic state, and weak moments that the real metal lacks could hide an instability.", "An instability that the Fermi surface causes between the calculated wavevectors could be missed, as could a weak one to a uniform strain.", "The Debye temperature is that of a Debye spectrum with the same mean frequency, and can lie far from the usual one, which rests on the sound waves.", "The dispersion's lines are in the reciprocal axes of the conventional cell, and run from Γ up to the wave that doubles the primitive cell. A point with * is interpolated, which is least sure for the lowest branches, and can make a real mode imaginary.", "The remaining notes are on the crystal's structure and ground state.", "r²SCAN leaves the 4f electron of trivalent Ce at the Fermi level, which can make an insulator a metal. A partly filled 4f shell has several states in r²SCAN, and a calculation can end in one that is up to 0.1 eV per atom above the lowest.", "r²SCAN can give a metal moments that are too large, or that the real one lacks, and can choose the wrong order."], "caution": "The crystal's structure or ground state is in some doubt; see the notes after the results.", "structure": {"cell": {"a": 5.08}, "sites": [["Ce", "4a", 0, 0, 0], ["N", "4b", 0.5, 0.5, 0.5]], "relaxed_in": "r²SCAN", "starting_structure": "a measured one from the Crystallography Open Database"}, "values": {"has_imaginary_modes": false, "highest_frequency_cm-1": 349, "optical_frequencies_at_gamma_cm-1": [277, 277, 277], "frequencies_at_zone_boundary_cm-1": {"L": [105, 105, 210, 306, 306, 349], "X": [136, 136, 173, 254, 254, 298]}, "dispersion_cm-1": {"(ζ, 0, 0)": {"ζ = 0": [0, 0, 0, 277, 277, 277], "ζ = 1/4*": [47, 47, 83, 271, 271, 302], "ζ = 1/2": [93, 93, 136, 258, 258, 331], "ζ = 3/4*": [126, 126, 165, 253, 253, 317], "ζ = 1": [136, 136, 173, 254, 254, 298]}, "(ζ, ζ, 0)": {"ζ = 0": [0, 0, 0, 277, 277, 277], "ζ = 1/4*": [67, 68, 112, 265, 291, 304], "ζ = 1/2": [104, 130, 176, 249, 308, 333], "ζ = 3/4*": [128, 165, 166, 271, 283, 292], "ζ = 1": [136, 136, 173, 254, 254, 298]}, "(ζ, ζ, ζ)": {"ζ = 0": [0, 0, 0, 277, 277, 277], "ζ = 1/8*": [45, 45, 72, 279, 279, 285], "ζ = 1/4": [78, 78, 139, 287, 287, 308], "ζ = 3/8*": [98, 98, 190, 300, 300, 336], "ζ = 1/2": [105, 105, 210, 306, 306, 349]}}, "density_of_states": {"bin_width_cm-1": 20, "percent_of_modes": [0, 0, 1, 2, 5, 11, 12, 7, 8, 4, 1, 0, 7, 12, 12, 9, 9, 0]}, "mean_frequency_cm-1": 212, "mean_frequency_by_element_cm-1": {"Ce": 136, "N": 289}, "debye_temperature_of_the_mean_frequency_K": 407, "widest_gap_cm-1": 39, "branch_groups": [{"branches": 3, "range_cm-1": [0, 210], "kinetic_energy_percent": {"Ce": 99}}, {"branches": 3, "range_cm-1": [249, 349], "kinetic_energy_percent": {"N": 99}}], "zero_point_energy_meV_per_atom": 39.5, "vibrational_free_energy_meV_per_atom": {"50 K": 39, "100 K": 37, "200 K": 23, "298 K": -2, "600 K": -118, "1000 K": -330}, "vibrational_entropy_J_per_K_mol_atoms": {"50 K": 1.9, "100 K": 7.7, "200 K": 19.3, "298 K": 28.0, "600 K": 44.5, "1000 K": 57.0}, "isochoric_heat_capacity_J_per_K_mol_atoms": {"50 K": 4.7, "100 K": 12.7, "200 K": 20.3, "298 K": 22.6, "600 K": 24.3, "1000 K": 24.7}, "isochoric_specific_heat_at_298_K_J_per_g_K": 0.294, "mean_on_site_force_constant_N_per_m": {"Ce": 165, "N": 70}, "rms_displacement_along_one_axis_at_298_K_Å": {"Ce": 0.064, "N": 0.09}, "rms_displacement_along_one_axis_at_0_K_Å": {"Ce": 0.031, "N": 0.066}}, "measured": ["Measured: heat capacity 46.4 J/(mol K) (298 K).", "Measured: heat capacity 11.589 cal/(mol K) (293 K).", "Measured: standard entropy 44.4 J/(mol K), or 22.2 J/(K·mol of atoms) (298 K).", "Measured: standard entropy 44.4 J/(mol K) (298 K)."], "ground_state": {"method": "r²SCAN", "program": "dft", "energy_above_hull_meV_per_atom": 0, "magnetic_order": "ferromagnetic", "kind_of_order_is_decided_in_this_method": false}, "notes_on_the_results": {"notes": ["The zone's boundary is listed only where a wave doubles the cell. The softest mode there has 100% of its kinetic energy on Ce, and moves the atoms mostly across the wavevector. Ce moves furthest.", "The forces are those of its calculated ferromagnetic order at 0 K.", "The remaining notes are on the crystal's structure and ground state.", "The magnetic order is undecided, since the lowest states are too close to rank with confidence."]}, "run_times": {"this_property": ["r²SCAN single point (2 atoms, 20×20×20 k-mesh, spin-polarised): 25 s on 4 vCPUs (AMD EPYC).", "r²SCAN single point, 11 runs (spin-polarised): from 2.0 min (2 atoms, 20×20×20 k-mesh) to 11 min (8 atoms, 2,000 k-points) on 16 vCPUs (AMD EPYC), summing to 62 min.", "phonopy, phonon spectrum and thermal properties from given force constants (2 atoms): 2 s on 4 vCPUs (AMD EPYC).", "phonopy, phonon density of states from given force constants (2 atoms): 3 s on 4 vCPUs (AMD EPYC).", "phonopy, phonon dispersion from given force constants (2 atoms): 2 s on 4 vCPUs (AMD EPYC).", "Together these used 17 vCPU-hours."]}}